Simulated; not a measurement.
{"formula": "Sr3GaP3", "space_group": "Cmce", "property": "Bader charges", "method": {"name": "r²SCAN+rVV10, with Bader's analysis of the density", "program": "our DFT code", "known_error": "In our tests on over 100 crystals, our DFT code's and VASP's mean charges of an element differed by 0.01 e in the median, and by about 0.3 e at most, in perchlorates, where our DFT code's match a calculation with all the electrons."}, "notes": ["Sites are numbered by element in the order of the structure's list, and are given only where an element's atoms differ by 0.05 e or more.", "A Bader charge is not an oxidation state: in a salt it's usually smaller, and in an alloy it also counts how the atoms share the space.", "Our own script averages the atoms' charges, and gives any maximum of the density on a bond between two like atoms of a non-metal or metalloid to those atoms."], "caution": "The crystal's structure or ground state is in some doubt; see the notes after the results.", "structure": {"cell": {"a": 18.733, "b": 6.382, "c": 12.385}, "sites": [["Sr", "8f", 0, 0.1781, 0.1492], ["Sr", "16g", 0.1764, 0.1901, 0.8692], ["Ga", "8d", 0.4138, 0, 0], ["P", "8f", 0, 0.2042, 0.3983], ["P", "16g", 0.1588, 0.2044, 0.6199]], "relaxed_in": "r²SCAN+rVV10", "starting_structure": "a measured one from the Crystallography Open Database"}, "values": {"mean_charges_e": {"Sr": 1.44, "Ga": 0.66, "P": -1.66}, "charges_of_unlike_sites_e": {"P1": -1.52, "P2": -1.72}, "mean_basin_volumes_Å3": {"Sr": 20.1, "Ga": 13.8, "P": 36.9}}, "ground_state": {"method": "r²SCAN+rVV10", "program": "our DFT code", "energy_above_hull_meV_per_atom": 0, "magnetic_order": "none"}, "notes_on_the_results": {"notes": ["The remaining notes are on the crystal's structure and ground state.", "Learned potentials relaxed some other structures of this formula and put them higher, and DFT didn't calculate them, so one may still be lower.", "At its size, the gap in r²SCAN+rVV10 is typically 20 to 40% too narrow, by our tests, and can be under half the real one."]}, "run_times": {"this_property": ["Our DFT code, r²SCAN+rVV10 single point with Bader charges (28 atoms, 48 k-points): 21 s on 16 vCPUs (AMD EPYC)."]}}